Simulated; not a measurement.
{"material": "amorphous SiO₂/largely crystalline HfO₂ with an oxide layer of 50% Ge and 50% La", "family": "dipole layers between amorphous silica and largely crystalline hafnia", "design": {"dopant": "Ge", "codopant": "La", "share": 50}, "added_cations_1e14_per_cm2": {"Ge": 3.63, "La": 3.63}, "method": "Learned potentials made this structure. NEP89 quenched the two films, and PET-MAD relaxed them, and then, with every mass set to 25 u, melted the middle of the stack at 5000 K, held it at 3200 K for 4.5 ps, cooled it to 1400 K in 9 ps and then to 100 K, and relaxed it. r²SCAN at 500 eV (PAW, Γ point, dipole correction) then relaxed it for up to 12 steps, towards 0.12 eV/Å. Atoms tagged 0 stayed where the potentials put them, and those tagged 2 moved as one body. The undoped stacks' and crystalline oxides' values were calculated beforehand in the DFT code, with the same PAW files. A threshold shift is the vacuum step of a blank, which is the same stack with a layer of HfO₂, less this stack's.", "check_against_measurements": "This method missed its check: for six elements, differences between mean shifts were 0.32 V off, where 0.25 was allowed and predicting no change gives 0.44. That supports a large change's direction, and not its size. The other quantities are unchecked. No measured shift was compared for Ge.", "limits": "There is no silicon channel, gate metal or fixed charge, and the layer was put at the interface by hand. The potentials have no explicit long-range electrostatics. PET-MAD's energies favour large dipoles more than r²SCAN's do, so it probably exaggerates differences between layers. The slab's free faces can set its gap. The melt's height is fixed by an assumed volume for each oxide, which the added thickness mostly repeats.", "note": "This is one small glass. Its step scatters from glass to glass by 0.6 to 1.2 V, depending on the layer, so only the mean of many is a prediction. A state's shares are as the DFT code divides it among the atoms, and another division would give other shares.", "zero_of_the_shifts": "The blank only adds HfO₂ to HfO₂, which should shift nothing, yet its vacuum step lies 0.26 ± 0.05 V from that of the stack with no layer, for an unknown cause. So the zero of these shifts is unsure by about that much, and those from the blank were mostly more negative than the measured ones.", "threshold_shift_of_all_cells_V": {"mean": -0.325, "standard_error": 0.071, "cells": 128, "mean_from_the_stack_with_no_layer": -0.06}, "r2SCAN": {"vacuum_step_hafnia_less_silica_eV": -1.756, "slab_gap_eV": 4.047, "highest_filled_state_shares": {"O": 0.94, "Si": 0.0, "Hf": 0.04, "La": 0.02, "Ge": 0.0}, "lowest_empty_state_shares": {"O": 0.59, "Si": 0.01, "Hf": 0.12, "La": 0.06, "Ge": 0.21}, "threshold_shift_V": -0.069, "largest_force_left_eV_per_angstrom": 0.107, "dopants": {"Ge": {"effective_coordination_number": 3.93, "oxygen_bond_angstrom": 1.763, "share_of_its_oxygens_on_Si": 0.15, "share_of_its_oxygens_on_Hf": 0.69}, "La": {"effective_coordination_number": 5.69, "oxygen_bond_angstrom": 2.461, "share_of_its_oxygens_on_Si": 0.29, "share_of_its_oxygens_on_Hf": 0.75}}, "Si_O_Si_bridges": 43, "oxygens_on_one_Si": 10, "O_O_bonds": 0}, "structure_from_the_learned_potentials": {"cell_angstrom": [10.5, 10.5, 29.0], "elements": "O Si O O O O O O Si Si O O O Si O O O Si O O Si O O O Si Si O Si Si Si Si O O O O O O Si Si O Si O Si O O O O O Si Si O O O Si O O O Si O O Si O Si O O Si Si O O O O O Hf O O O Hf O O O O O O O O O Hf O Hf O O O O O O O Hf O O O O O Hf O Hf O O O Hf O Hf Hf Hf O O O Hf O Hf Hf O O O Hf Hf O Hf O Hf O O Hf O O O Hf O Hf Hf Hf O Hf O O La O O La Ge O O O La O Ge O O O O La O Ge O O O Ge", "tags": "1100001100011111010100011011000110001000100101011100010010010101011010002121112222112222121221221112211112122222121211112112212221221111121221111111111111111111111111", "positions_angstrom": [[1.047, 4.724, 11.135], [0.736, 1.194, 9.216], [7.84, 9.416, 5.615], [8.157, 5.403, 7.404], [1.144, 0.239, 5.862], [3.814, 4.537, 5.602], [7.088, 9.038, 10.325], [6.498, 0.933, 9.74], [5.002, 1.686, 6.137], [2.759, 5.348, 6.565], [5.724, 2.92, 5.391], [7.204, 1.879, 14.244], [4.589, 9.525, 9.958], [3.757, 9.172, 11.299], [1.648, 2.385, 12.61], [7.217, 7.67, 12.567], [7.448, 3.324, 8.913], [9.948, 5.047, 11.204], [1.737, 1.59, 7.984], [3.548, 10.434, 12.248], [8.158, 5.497, 5.777], [0.932, 2.723, 5.664], [3.029, 6.828, 5.983], [9.282, 5.024, 9.739], [1.018, 9.378, 11.039], [9.995, 9.21, 8.667], [10.231, 8.728, 10.222], [0.737, 3.139, 11.586], [6.322, 9.556, 6.181], [4.019, 7.942, 6.599], [8.679, 4.283, 8.455], [5.093, 5.702, 10.026], [9.359, 6.316, 11.987], [1.177, 5.092, 6.464], [6.14, 9.698, 7.799], [0.122, 8.522, 5.619], [5.135, 0.515, 14.938], [4.744, 5.787, 8.461], [5.435, 4.437, 5.846], [9.903, 0.354, 8.717], [7.829, 6.187, 12.577], [5.652, 0.36, 5.521], [0.051, 3.935, 6.242], [7.039, 5.123, 11.589], [9.838, 3.474, 7.636], [5.387, 3.19, 10.292], [8.956, 8.503, 7.655], [1.489, 0.212, 10.248], [6.554, 0.4, 14.148], [6.156, 2.365, 9.091], [4.578, 7.365, 8.036], [5.369, 8.294, 5.767], [9.338, 4.465, 5.288], [7.327, 9.155, 11.929], [8.583, 6.984, 5.377], [2.973, 9.179, 6.508], [0.361, 2.448, 10.152], [1.333, 9.26, 6.465], [5.412, 1.902, 7.682], [4.747, 4.426, 12.544], [9.041, 8.372, 6.033], [4.489, 7.986, 12.22], [1.845, 1.586, 6.364], [8.739, 9.818, 12.285], [5.596, 4.886, 7.408], [5.574, 4.585, 11.127], [6.062, 9.908, 9.405], [3.397, 1.702, 5.954], [0.803, 9.75, 12.628], [3.217, 5.222, 8.148], [0.969, 8.95, 8.022], [6.674, 5.241, 5.147], [6.375, 7.633, 23.426], [6.738, 10.439, 17.789], [10.332, 5.894, 23.8], [3.99, 5.978, 20.205], [9.764, 9.888, 13.923], [3.551, 2.922, 17.588], [2.273, 9.391, 23.847], [5.078, 9.382, 23.796], [2.592, 4.135, 22.023], [10.372, 4.146, 21.837], [2.834, 8.6, 14.806], [9.13, 2.635, 20.194], [2.274, 5.885, 23.841], [7.848, 0.636, 22.036], [6.374, 0.634, 23.423], [7.52, 9.387, 23.853], [2.305, 4.429, 16.615], [10.379, 0.637, 21.84], [4.373, 0.406, 18.16], [10.324, 2.398, 23.791], [2.598, 0.636, 22.032], [1.653, 6.279, 16.152], [5.129, 7.627, 21.838], [7.85, 7.64, 22.042], [0.061, 1.685, 16.665], [8.526, 2.341, 17.15], [9.972, 10.119, 17.02], [5.121, 4.132, 21.83], [2.268, 2.39, 23.842], [6.961, 9.342, 20.282], [7.932, 3.388, 18.76], [0.731, 2.06, 18.654], [5.688, 0.242, 19.717], [10.38, 7.652, 21.847], [0.517, 3.561, 16.125], [7.844, 4.142, 22.03], [3.712, 5.884, 22.313], [7.515, 2.387, 23.842], [8.962, 5.89, 22.326], [1.124, 4.139, 23.42], [6.079, 5.82, 17.04], [5.127, 0.629, 21.835], [0.522, 7.395, 18.246], [5.077, 5.878, 23.792], [9.028, 6.534, 18.285], [10.39, 8.218, 14.889], [6.227, 7.581, 20.123], [8.003, 9.357, 16.945], [5.073, 2.385, 23.789], [3.993, 5.504, 17.405], [8.971, 8.702, 18.799], [1.13, 7.64, 23.43], [1.125, 0.639, 23.425], [2.006, 4.609, 18.853], [3.714, 9.386, 22.318], [7.52, 5.883, 23.851], [8.958, 2.391, 22.317], [9.787, 4.773, 18.969], [10.33, 9.398, 23.811], [3.708, 2.386, 22.312], [3.382, 2.396, 20.121], [4.215, 9.198, 20.176], [1.628, 9.804, 18.933], [0.518, 3.62, 19.871], [6.44, 2.08, 19.282], [6.37, 4.134, 23.418], [2.613, 1.166, 18.479], [8.966, 9.39, 22.331], [2.599, 7.638, 22.035], [4.072, 4.164, 19.255], [6.0, 4.427, 18.535], [7.82, 6.338, 19.836], [2.623, 0.848, 13.962], [5.487, 7.407, 18.295], [7.747, 9.939, 14.962], [8.607, 3.614, 14.764], [3.665, 7.471, 13.641], [3.299, 3.857, 14.922], [4.752, 6.434, 14.593], [2.11, 6.616, 13.422], [3.08, 7.545, 18.735], [7.673, 7.395, 16.899], [0.143, 9.116, 18.373], [2.336, 8.441, 10.938], [6.302, 10.155, 12.723], [10.241, 1.143, 14.708], [5.935, 4.258, 15.518], [5.62, 1.901, 16.748], [1.962, 1.007, 16.553], [4.709, 4.665, 14.291], [9.701, 3.658, 12.167], [7.886, 5.561, 14.04], [8.006, 5.0, 17.242], [1.411, 7.403, 14.861]]}, "structure_after_r2SCAN": {"cell_angstrom": [10.5, 10.5, 29.0], "elements": "O Si O O O O O O Si Si O O O Si O O O Si O O Si O O O Si Si O Si Si Si Si O O O O O O Si Si O Si O Si O O O O O Si Si O O O Si O O O Si O O Si O Si O O Si Si O O O O O Hf O O O Hf O O O O O O O O O Hf O Hf O O O O O O O Hf O O O O O Hf O Hf O O O Hf O Hf Hf Hf O O O Hf O Hf Hf O O O Hf Hf O Hf O Hf O O Hf O O O Hf O Hf Hf Hf O Hf O O La O O La Ge O O O La O Ge O O O O La O Ge O O O Ge", "tags": "1100001100011111010100011011000110001000100101011100010010010101011010002121112222112222121221221112211112122222121211112112212221221111121221111111111111111111111111", "positions_angstrom": [[0.991, 4.722, 11.126], [0.736, 1.181, 9.204], [7.84, 9.416, 5.615], [8.157, 5.403, 7.404], [1.144, 0.239, 5.862], [3.814, 4.537, 5.602], [7.168, 8.926, 10.157], [6.543, 0.897, 9.724], [5.002, 1.686, 6.137], [2.759, 5.348, 6.565], [5.724, 2.92, 5.391], [6.993, 1.65, 14.086], [4.653, 9.453, 9.964], [3.778, 9.09, 11.27], [1.566, 2.345, 12.517], [7.111, 7.542, 12.435], [7.448, 3.324, 8.913], [9.899, 5.041, 11.188], [1.737, 1.59, 7.984], [3.533, 10.368, 12.172], [8.158, 5.497, 5.777], [0.932, 2.723, 5.664], [3.029, 6.828, 5.983], [9.245, 5.065, 9.726], [1.049, 9.319, 10.993], [9.995, 9.21, 8.667], [10.253, 8.68, 10.193], [0.677, 3.128, 11.514], [6.322, 9.556, 6.181], [4.019, 7.942, 6.599], [8.679, 4.283, 8.455], [5.146, 5.695, 10.003], [9.29, 6.259, 12.022], [1.177, 5.092, 6.464], [6.14, 9.698, 7.799], [0.122, 8.522, 5.619], [5.015, 0.141, 14.718], [4.744, 5.787, 8.461], [5.435, 4.437, 5.846], [9.903, 0.354, 8.717], [7.748, 6.08, 12.578], [5.652, 0.36, 5.521], [0.051, 3.935, 6.242], [6.991, 4.951, 11.632], [9.838, 3.474, 7.636], [5.344, 3.136, 10.214], [8.956, 8.503, 7.655], [1.467, 0.2, 10.252], [6.428, 0.15, 13.921], [6.18, 2.325, 9.068], [4.578, 7.365, 8.036], [5.369, 8.294, 5.767], [9.338, 4.465, 5.288], [7.333, 8.993, 11.763], [8.583, 6.984, 5.377], [2.973, 9.179, 6.508], [0.333, 2.462, 10.076], [1.333, 9.26, 6.465], [5.412, 1.902, 7.682], [4.56, 4.361, 12.348], [9.041, 8.372, 6.033], [4.459, 7.897, 12.218], [1.845, 1.586, 6.364], [8.74, 9.627, 12.157], [5.596, 4.886, 7.408], [5.536, 4.514, 11.051], [6.097, 9.873, 9.386], [3.397, 1.702, 5.954], [0.814, 9.606, 12.595], [3.217, 5.222, 8.148], [0.969, 8.95, 8.022], [6.674, 5.241, 5.147], [6.062, 7.253, 23.002], [6.558, 10.159, 17.495], [10.018, 5.514, 23.375], [3.746, 5.624, 19.794], [9.694, 9.66, 13.813], [3.381, 2.566, 17.244], [1.96, 9.01, 23.423], [4.765, 9.002, 23.372], [2.279, 3.755, 21.599], [10.059, 3.766, 21.412], [2.724, 8.299, 14.812], [8.878, 2.275, 19.801], [1.961, 5.505, 23.416], [7.534, 0.256, 21.611], [6.06, 0.253, 22.999], [7.206, 9.007, 23.428], [2.096, 4.074, 16.342], [10.065, 0.257, 21.415], [4.16, 0.043, 17.764], [10.011, 2.018, 23.366], [2.284, 0.255, 21.607], [1.513, 5.921, 15.866], [4.815, 7.247, 21.414], [7.537, 7.26, 21.618], [-0.207, 1.418, 16.409], [8.278, 2.053, 16.855], [9.759, 9.812, 16.629], [4.808, 3.752, 21.406], [1.954, 2.009, 23.417], [6.7, 8.957, 19.882], [7.69, 3.123, 18.444], [0.509, 1.68, 18.364], [5.441, -0.107, 19.33], [10.067, 7.271, 21.423], [0.267, 3.289, 15.876], [7.531, 3.761, 21.606], [3.399, 5.504, 21.889], [7.202, 2.007, 23.417], [8.649, 5.51, 21.902], [0.811, 3.759, 22.995], [5.902, 5.54, 16.639], [4.814, 0.249, 21.411], [0.308, 7.063, 17.834], [4.764, 5.498, 23.367], [8.832, 6.205, 17.925], [10.274, 7.91, 14.675], [5.945, 7.212, 19.724], [7.786, 9.045, 16.662], [4.76, 2.005, 23.364], [3.805, 5.137, 17.062], [8.793, 8.396, 18.464], [0.817, 7.26, 23.005], [0.811, 0.259, 23.0], [1.806, 4.222, 18.49], [3.4, 9.006, 21.894], [7.207, 5.503, 23.426], [8.644, 2.01, 21.892], [9.582, 4.449, 18.626], [10.016, 9.018, 23.386], [3.395, 2.006, 21.888], [3.163, 2.022, 19.744], [3.973, 8.825, 19.754], [1.438, 9.452, 18.51], [0.306, 3.277, 19.511], [6.131, 1.808, 18.932], [6.057, 3.754, 22.994], [2.421, 0.824, 18.111], [8.653, 9.01, 21.906], [2.285, 7.258, 21.61], [3.934, 3.8, 18.904], [5.816, 4.159, 18.167], [7.584, 5.981, 19.451], [2.502, 0.782, 13.828], [5.258, 7.103, 17.876], [7.613, 9.676, 14.701], [8.446, 3.408, 14.519], [3.609, 7.302, 13.581], [3.128, 3.509, 14.639], [4.648, 6.167, 14.507], [2.094, 6.437, 13.206], [2.863, 7.179, 18.224], [7.461, 7.094, 16.59], [-0.052, 8.784, 17.967], [2.363, 8.392, 10.835], [6.271, 10.024, 12.439], [10.015, 0.994, 14.445], [5.778, 3.935, 15.197], [5.501, 1.627, 16.432], [1.705, 0.741, 16.221], [4.5, 4.412, 14.079], [9.63, 3.616, 12.086], [7.789, 5.51, 14.056], [7.83, 4.693, 16.879], [1.297, 7.121, 14.645]]}, "run_times": ["melt and quench of 2 cells with the learned potential PET-MAD, 64 runs (166 atoms): 2,904 to 7,029 s each on 4 vCPUs (AMD EPYC, Intel Xeon).", "r²SCAN relaxation, 128 runs (166 atoms): 100 to 1,535 s each on 16 vCPUs (AMD EPYC, Intel Xeon).", "HSE06 single point, 4 runs (166 atoms): 404 to 807 s each on 16 vCPUs (AMD EPYC, Intel Xeon)."]}